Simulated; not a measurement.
{"formula": "Cs3Pm2YS6", "space_group": "C2/m", "property": "band gap", "method": {"name": "HSE06, without phonons or spin–orbit coupling", "program": "our DFT code", "known_error": "In our tests on six semiconductors with 4f electrons in the core, HSE06's gap was narrower than the measured one, mostly an edge of absorption, by 0.35 eV on average and by up to 0.6."}, "notes": ["HSE06's band edges were sought on its k-mesh, at points where the ground state's bands lie at or near their edges, and where its own levels pointed to a narrower gap. So a place that symmetry doesn't fix is usually taken from those bands, and is only rough.", "Real 4f levels can lie within the gap, and absorb light below it.", "Coordinates of k are in the reciprocal axes of the conventional cell.", "The remaining notes are on the crystal's structure and ground state.", "Pm is calculated as trivalent, with its 4f electrons held in the core, so their moment and levels are left out. Its PAW file is pslibrary's, regenerated with an added f projector that was set by agreement with VASP."], "values": {"band_gap_eV": 3.01, "gap_type": "indirect", "valence_top_at": "Γ", "conduction_bottom_at": "zone-boundary point k = (0, 1, 0)", "least_direct_gap_eV": 3.3, "least_direct_gap_at": "near k = (0.5, 0.39, −0.5)"}, "structure": {"cell": {"a": 7.166, "b": 12.412, "c": 8.39, "beta": 106.54}, "sites": [["Cs", "2a", 0, 0, 0], ["Cs", "4g", 0, 0.332, 0], ["Pm", "4h", 0, 0.1666, 0.5], ["Y", "2d", 0, 0.5, 0.5], ["S", "4i", 0.2354, 0, 0.6864], ["S", "8j", 0.2253, 0.3366, 0.6858]], "relaxed_in": "r²SCAN+rVV10", "starting_structure": "a calculated one from the Alexandria database"}, "ground_state": {"method": "r²SCAN+rVV10", "program": "our DFT code", "energy_above_hull_meV_per_atom": 5, "band_gap_eV": 2.41, "magnetic_order_without_4f_moments": "none"}, "run_times": {"this_property": ["Our DFT code, HSE06 single point with band energies (12 atoms, 30 k-points, bands at 7 k-points): 3.6 min on 16 vCPUs (Intel Xeon)."]}}